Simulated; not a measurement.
{"formula": "TiBr2", "space_group": "P-3m1", "property": "electric field gradients and quadrupole couplings", "method": {"name": "r²SCAN+U+rVV10 (U = 1.4 eV on Ti)", "program": "dft", "known_error": "In our tests on 74 crystals, none a known magnet or with a U, 83 quadrupole couplings lay typically 10% from the measured ones, but small ones can be far off, and in four salts with nearly degenerate d orbitals Fe's Mössbauer splittings were mostly 1.6 to 3 times too large."}, "notes": ["The gradients are for atoms at rest. Vzz is the tensor's principal value of largest size. A coupling is the size of eQVzz/h, for the isotope's tabulated quadrupole moment Q (Stone, IAEA, INDC(NDS)-0833, 2021).", "The gradients are those of the magnetic state, whose order, uneven filling of the orbitals or slight distortion can give a site a gradient or an asymmetry that the structure's symmetry forbids. Where it makes a site's atoms differ, the largest is given. An NQR line leaves out the hyperfine field of that order, which would split it.", "The remaining notes are on the crystal's structure and ground state.", "In our tests on five chlorides and bromides, the gap in r²SCAN with a U was up to 1.5 eV too narrow.", "r²SCAN+U+rVV10 can choose the wrong magnetic order, or give one to a crystal that really has none."], "caution": "Some of these results are doubtful; see the notes after them.", "structure": {"cell": {"a": 3.894, "c": 6.214}, "sites": [["Ti", "1a", 0, 0, 0], ["Br", "2d", "1/3", "2/3", 0.2443]], "relaxed_in": "r²SCAN+U+rVV10 (U = 1.4 eV on Ti)", "starting_structure": "a calculated one from the Materials Project"}, "values": {"sites": {"Ti": {"Vzz_1e21_V_per_m2": 4.47, "asymmetry": 0.35, "isotope": "49Ti", "quadrupole_coupling_size_MHz": 26.7, "highest_NQR_line_MHz": 5.65}, "Br": {"Vzz_1e21_V_per_m2": 0.9, "asymmetry": 0.99, "isotope": "79Br", "quadrupole_coupling_size_MHz": 6.74, "highest_NQR_line_MHz": 3.88}}}, "ground_state": {"method": "r²SCAN+U+rVV10", "program": "dft", "energy_above_hull_meV_per_atom": 0, "magnetic_order": "antiferromagnetic"}, "notes_on_the_results": {"notes": ["By Löwdin's projections, Br's p orbital along the axis of Vzz holds 1.82 electrons, and the two across it 1.83 each on average. These counts move charge from anions to cations, so they compare only between sites with like neighbours, and to about 0.03 electron. In our tests an imbalance of under 0.2 electron followed the gradient poorly.", "Where the asymmetry is near 1, Vzz's sign and axis say little.", "The remaining notes are on the crystal's structure and ground state.", "In its magnetic order, a distortion strains the crystal by up to 0.4%, which is averaged out in the structure that is given.", "The electrons with a U may settle in several states, and this is the lowest that a search found in this cell."]}, "run_times": {"this_property": ["r²SCAN+U+rVV10 single point with electric field gradients (6 atoms, 288 k-points, spin-polarised): 10 s on 16 vCPUs (AMD EPYC).", "r²SCAN+U+rVV10 single point (6 atoms, 288 k-points, spin-polarised): 10 s on 16 vCPUs (AMD EPYC).", "Together these used 5.3 vCPU-minutes."]}}